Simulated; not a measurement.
{"film": "amorphous InGaZnO₄ (cooled at 270 K/ps)", "defect": "an oxygen vacancy", "method": "Plane-wave PAW DFT in VASP 6.6.1, with the potentials In_d, Ga_d_GW, Zn, O and H, at 450 eV, in a periodic amorphous cell of about 72 metal atoms, made self-consistent at the one k-point (¼, ¼, ¼). Each run begins with a rough one in PBEsol, which in a charged cell gives a BRMIX warning, as it starts from neutral atoms. Every run is a single point at a structure that r²SCAN relaxed in our DFT code, in a cell that a learned potential had quenched. A defect's structure is a minimum from a search about one site. It needn't be the lowest there, nor its charge the stable one. The cell has one defect for about 100 O, and a uniform background cancels any charge. Its O are matched to the perfect film's by the least movement, which also names any vacant site, and a distance from the defect is from the nearest of that site and its H. r²SCAN and LAK are meta-GGAs, and HSE06 is a screened hybrid. A hyperfine coupling, as ESR or ENDOR sees it, is between the cell's one unpaired electron and a nucleus, with the atoms at rest, scalar relativity and no spin–orbit coupling. It has an isotropic (Fermi contact) part and a dipolar one, and its principal values include both. The core's polarisation is included for O, and left out for the metals. The nuclear g-factors are 5.586 for ¹H, −0.758 for ¹⁷O, 1.231 for ¹¹⁵In, 1.344 for ⁶⁹Ga and 0.350 for ⁶⁷Zn, from PySCF's table. An atom's spin is that within its own sphere, so the atoms' spins add up to less than one, and H's small sphere holds only about 37% of a neutral H atom's. The spread is the share of the atoms over which the spin lies, by the participation ratio of their spins' sizes. The pattern's standard deviation is that in field of all the ESR lines together, resolved splittings included, from the couplings of all the cell's In, Ga and H, taken as those isotopes, over all directions, at a g of 2 and in a much greater field. It isn't one line's width, and where one nucleus gives most of it, ESR may see separate lines. In, Ga and Zn count as bonded to O within 2.65, 2.35 and 2.5 Å, and to H within 2.45, 2.2 and 2.25, and H to O within 1.3.", "film's_making": "The film is modelled by 8 cubic, periodic and stoichiometric cells of 168 atoms, with no surface and no hydrogen of their own. A learned potential cooled each from a melt, at 270 K/ps from 1,900 to 700 K, at no pressure. r²SCAN relaxed the cells to zero pressure, though a cube keeps a shear stress of about 1 GPa, and aged them: it put a vacancy (neutral, and +2) or a proton at each O, or a hydride beside each metal atom, relaxed, undid that and relaxed again, and kept any form that was over 0.04 eV lower with no O–O or metal–metal bond. A wider search can still find lower ones. A sputtered or ALD film isn't made so, and its structure may differ.", "known_errors": "Such a form is almost never the stable one, and many sites have none. Of about 2,100, 99% lay over the mean of the two neighbouring charges in HSE06, and a neutral H atom by 1.7 to 3.2 eV. In eight small radicals in r²SCAN, each element's largest principal values were on average within 3% of those of PySCF with all electrons. In another, whose spin lies in a p orbital of O, r²SCAN's isotropic part there was 50% too large, and HSE06's 4%. At a Zn with spin in its d shell, the core's term that is left out can exceed the isotropic coupling. In six defects' cells in r²SCAN, four k-points moved the largest isotropic coupling by at most 3%, though in three the gap closed, so a larger cell, which wasn't tried, might not hold the electron so. LAK's and HSE06's values are at r²SCAN's structure, and would differ at their own. No second code has repeated a film.", "lab_check": "Against the largest principal values at ten nuclei, of interstitial Zn in ZnSe, H in CaF₂, muonium in MgO and the radicals ZnH, GaO and InO, HSE06's median miss was 5%, with eight within 30%, which passes our bars of 15% and three quarters. r²SCAN's was 5%, and LAK's 6%. But the only Ga and In among them, in GaO and InO, were 46 and 68% too small in HSE06, 30 and 44% in r²SCAN, and 10 and 12% in LAK. We found no measured coupling of a vacancy, or in a film.", "series": "Hyperfine couplings: oxygen vacancies in amorphous InGaZnO₄ (cooled at 270 K/ps)", "cell": {"name": "cell 4, site 79", "atoms_with_no_defect": "In24 Ga24 Zn24 O96", "side_Å": 12.87, "film's_density_g/cm³": 5.75}, "charge": "+1", "metals_about_the_vacant_site_in_the_perfect_film": "InGaZn2", "atoms_within_4_Å_of_the_defect_or_described_below,_by_their_numbers_in_this_cell,_xyz_in_Å": "the vacant site: 0.00 0.00 0.00; Ga 26: 0.96 -1.11 1.06; In 13: 0.81 1.11 -1.59; Zn 61: -1.70 -0.86 -1.36; Zn 58: -1.90 1.56 0.50; O 113: -0.82 2.38 -0.87; O 165: -0.53 -2.11 1.59; O 106: 1.42 0.06 2.40; O 139: -0.98 0.33 -2.64; O 81: -3.04 0.20 -0.26; O 73: 1.96 -2.44 0.21; O 121: 1.58 -0.62 -2.68; O 87: -1.70 -2.67 -0.98; O 161: -1.51 1.81 2.34; O 148: 2.58 2.26 -0.92; In 12: 0.49 1.98 2.91; Zn 67: -0.76 -3.67 0.37; O 122: 1.30 3.25 1.41; O 98: 3.72 -0.43 -0.62; Ga 27: -1.87 -1.81 2.82; In 4: 2.79 -2.09 -1.83; Zn 60: -1.91 2.15 -2.71; Zn 52: -0.03 4.00 0.00; Ga 38: 3.42 -3.46 0.77; Ga 36: 2.76 -0.05 3.72", "electrons": "one more than O²⁻, OH⁻, H⁻ and H₂ need", "spin's_spread": {"r²SCAN": 0.054, "LAK": 0.056, "HSE06": 0.048}, "atom_with_the_most_spin_in_its_sphere": {"r²SCAN": "Ga 26", "LAK": "Ga 26", "HSE06": "Ga 26"}, "nuclei,_which_are_any_H_and_the_atoms_with_the_most_spin_or_contact_density": [{"nucleus": "⁶⁹Ga of atom 26", "neighbours": "O at 1.84, 1.87 and 1.87 Å; nearest metal Zn at 3.16 Å", "from_the_defect_Å": 1.81, "in_the_perfect_film": "O at 1.84, 1.84, 1.88 and 1.88 Å; nearest metal Zn at 3.14 Å", "moved_from_there_Å": 0.11, "spin_in_s,_p_and_d": {"r²SCAN": "0.074 0.078 0.011", "LAK": "0.073 0.075 0.011", "HSE06": "0.073 0.079 0.013"}, "isotropic_coupling_MHz": {"r²SCAN": 1424, "LAK": 1421, "HSE06": 1393}, "principal_values_MHz": {"r²SCAN": [1368, 1373, 1531], "LAK": [1361, 1366, 1535], "HSE06": [1336, 1341, 1502]}}, {"nucleus": "¹¹⁵In of atom 13", "neighbours": "O at 2.13, 2.18, 2.19, 2.21 and 2.22 Å; nearest metal Zn at 3.12 Å", "from_the_defect_Å": 2.1, "in_the_perfect_film": "O at 2.13, 2.14, 2.20, 2.23, 2.23 and 2.24 Å; nearest metal Zn at 3.03 Å", "moved_from_there_Å": 0.08, "spin_in_s,_p_and_d": {"r²SCAN": "0.023 0.024 0.010", "LAK": "0.022 0.025 0.010", "HSE06": "0.027 0.025 0.010"}, "isotropic_coupling_MHz": {"r²SCAN": 685, "LAK": 597, "HSE06": 728}, "principal_values_MHz": {"r²SCAN": [650, 652, 752], "LAK": [559, 562, 668], "HSE06": [690, 692, 801]}}, {"nucleus": "¹⁷O of atom 106", "neighbours_(and_how_many_O_each_metal_has)": "Ga at 1.84 Å (3 O), Ga at 1.89 Å (4 O), In at 2.19 Å (5 O)", "from_the_defect_Å": 2.79, "in_the_perfect_film": "Ga at 1.84 Å (4 O), Ga at 1.86 Å (4 O), In at 2.18 Å (5 O)", "moved_from_there_Å": 0.08, "spin_in_s,_p_and_d": {"r²SCAN": "0.007 0.043 0.000", "LAK": "0.007 0.048 0.000", "HSE06": "0.007 0.040 0.000"}, "isotropic_coupling_MHz": {"r²SCAN": -62.8, "LAK": -64.3, "HSE06": -61.8}, "principal_values_MHz": {"r²SCAN": [-53.9, -54.4, -80.1], "LAK": [-55.3, -55.7, -81.9], "HSE06": [-53.2, -53.8, -78.4]}}, {"nucleus": "¹⁷O of atom 165", "neighbours_(and_how_many_O_each_metal_has)": "Ga at 1.85 Å (4 O), Ga at 1.87 Å (3 O), Zn at 1.99 Å (4 O)", "from_the_defect_Å": 2.69, "in_the_perfect_film": "Ga at 1.83 Å (4 O), Ga at 1.88 Å (4 O), Zn at 1.97 Å (4 O)", "moved_from_there_Å": 0.2, "spin_in_s,_p_and_d": {"r²SCAN": "0.005 0.039 0.000", "LAK": "0.005 0.043 0.000", "HSE06": "0.005 0.037 0.000"}, "isotropic_coupling_MHz": {"r²SCAN": -42.6, "LAK": -43.3, "HSE06": -41.5}, "principal_values_MHz": {"r²SCAN": [-34.5, -34.7, -58.7], "LAK": [-35.0, -35.4, -59.6], "HSE06": [-33.7, -33.9, -57.0]}}, {"nucleus": "⁶⁹Ga of atom 38", "neighbours": "O at 1.87, 1.92, 1.98, 1.99 and 2.06 Å; nearest metal In at 3.00 Å", "from_the_defect_Å": 4.92, "in_the_perfect_film": "O at 1.86, 1.93, 1.99, 1.99 and 2.05 Å; nearest metal In at 3.01 Å", "moved_from_there_Å": 0.04, "spin_in_s,_p_and_d": {"r²SCAN": "0.004 0.004 0.001", "LAK": "0.004 0.004 0.001", "HSE06": "0.004 0.004 0.001"}, "isotropic_coupling_MHz": {"r²SCAN": 81.2, "LAK": 74.4, "HSE06": 71.3}, "principal_values_MHz": {"r²SCAN": [78.4, 78.6, 86.7], "LAK": [71.4, 71.5, 80.3], "HSE06": [68.6, 68.7, 76.6]}}, {"nucleus": "⁶⁹Ga of atom 36", "neighbours": "O at 1.83, 1.87, 1.89 and 1.90 Å; nearest metal Zn at 2.94 Å", "from_the_defect_Å": 4.63, "in_the_perfect_film": "O at 1.83, 1.86, 1.88 and 1.89 Å; nearest metal Zn at 2.94 Å", "moved_from_there_Å": 0.03, "spin_in_s,_p_and_d": {"r²SCAN": "0.003 0.004 0.001", "LAK": "0.003 0.005 0.001", "HSE06": "0.003 0.004 0.001"}, "isotropic_coupling_MHz": {"r²SCAN": 66.7, "LAK": 62.2, "HSE06": 59.5}, "principal_values_MHz": {"r²SCAN": [63.1, 63.4, 73.7], "LAK": [58.3, 58.5, 69.7], "HSE06": [56.1, 56.3, 66.2]}}], "ESR_pattern's_standard_deviation_mT": {"whole": {"r²SCAN": 90.8, "LAK": 83.8, "HSE06": 93.5}, "without_the_nucleus_that_adds_most": {"r²SCAN": 57.3, "LAK": 57.1, "HSE06": 56.0}}, "run_times": ["r²SCAN single point with spin, and hyperfine couplings, in VASP (167 atoms): 2,151 s on 16 vCPUs (Intel Xeon).", "LAK single point with spin, and hyperfine couplings, in VASP (167 atoms): 2,780 s on 16 vCPUs (AMD EPYC).", "HSE06 single point with spin, and hyperfine couplings, in VASP (167 atoms): 5,469 s on 32 vCPUs (AMD EPYC)."]}